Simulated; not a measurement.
{"series": "A free film of a compound in the phase monoclinic (P2₁/c) with (-111) faces, 5 layers of cations thick, at its crystal's own lattice, with 3 × (H2O taken up) on each face of the cell", "what_changes": "the compound", "about": "These values are gathered from the members' own records, and the series may have further members that aren't given here. A pair of members is compared in the methods that have both. The methods disagree on it if two put it in opposite orders, each by more than any stated margin, and it's otherwise too close to tell if one is within that margin. Signs are counted likewise. A percentage is null where the mean size is within the margin. Agreement between methods doesn't show that they're right.", "quantities": [{"quantity": "the mean surface energy of its two faces, against free H2O at 0 K, in J/m²", "methods_and_checks": ["Single points, in VASP unless another code is named, on r²SCAN+rVV10 structures that the learned potential PET-MAD searched, at 0 K with static nuclei. One-shot HSE06 is HSE06's energy and levels on r²SCAN+rVV10's orbitals, without self-consistency. r²SCAN+rVV10's adsorption energies of water, with no vibrations, against 10 heats measured on oxides' powders: 39% off on average (our mark is 25%), and 10 are too large in size; the changes between them are 59% off (mark 50%), and 26 of 33 go the right way. This missed our marks. r²SCAN+rVV10's adsorption energies of water and ammonia, with no vibrations, against 6 from thermal desorption off single faces of TiO2 and MgO: 24% off on average (our mark is 25%), and 5 are too large in size; the changes between them are 40% off (mark 50%), and 6 of 6 go the right way. This met our marks. r²SCAN+rVV10's surface energies with water, against 7 measured on powders: 62% off on average (our mark is 25%), and 0 are too large in size; the changes between them are 92% off (mark 50%), and 13 of 17 go the right way. This missed our marks. A search with twice the effort, from another seed, found a lower form, by over 0.02 J/m², in 3 of 34 films with an ending or moved ions that keep their phase. The largest gain was 0.09 J/m², or 8% of their mean surface energy. The records give the forms so found, but a film with no such start may have missed as much."], "members": [{"member": "HfO2", "r²SCAN+rVV10": -0.069, "r²SCAN": -0.142, "PBEsol": -0.202, "LDA": -0.402, "one-shot HSE06": -0.066}, {"member": "ZrO2", "r²SCAN+rVV10": -0.075, "r²SCAN": -0.14, "PBEsol": -0.19, "LDA": -0.382, "one-shot HSE06": -0.063}, {"member": "Hf0.5Zr0.5O2", "r²SCAN+rVV10": -0.072, "r²SCAN": -0.142, "PBEsol": -0.197, "LDA": -0.393, "one-shot HSE06": -0.066}], "agreement": {"margin": 0.02, "all methods": {"on_each_member's_sign": {"agree": 3, "disagree": 0}, "on_each_pair's_order": {"agree": 0, "disagree": 0, "too_close_to_tell": 3}}, "r²SCAN against r²SCAN+rVV10": {"on_each_member's_sign": {"agree": 3, "disagree": 0}, "on_each_pair's_order": {"agree": 0, "disagree": 0, "too_close_to_tell": 3}, "mean_difference": -0.0693, "mean_absolute_difference_as_percent_of_the_mean_size": 96.3, "mean_absolute_difference_in_changes_between_members_as_percent_of_their_mean_size": null}, "PBEsol against r²SCAN+rVV10": {"on_each_member's_sign": {"agree": 3, "disagree": 0}, "on_each_pair's_order": {"agree": 0, "disagree": 0, "too_close_to_tell": 3}, "mean_difference": -0.124, "mean_absolute_difference_as_percent_of_the_mean_size": 172.7, "mean_absolute_difference_in_changes_between_members_as_percent_of_their_mean_size": null}, "LDA against r²SCAN+rVV10": {"on_each_member's_sign": {"agree": 3, "disagree": 0}, "on_each_pair's_order": {"agree": 0, "disagree": 0, "too_close_to_tell": 3}, "mean_difference": -0.32, "mean_absolute_difference_as_percent_of_the_mean_size": 444.9, "mean_absolute_difference_in_changes_between_members_as_percent_of_their_mean_size": null}, "one-shot HSE06 against r²SCAN+rVV10": {"on_each_member's_sign": {"agree": 3, "disagree": 0}, "on_each_pair's_order": {"agree": 0, "disagree": 0, "too_close_to_tell": 3}, "mean_difference": 0.007, "mean_absolute_difference_as_percent_of_the_mean_size": 9.7, "mean_absolute_difference_in_changes_between_members_as_percent_of_their_mean_size": null}}}, {"quantity": "the film's energy over the compound's usual crystal, against free H2O at 0 K, in meV per cation", "methods_and_checks": ["Single points, in VASP unless another code is named, on r²SCAN+rVV10 structures that the learned potential PET-MAD searched, at 0 K with static nuclei. One-shot HSE06 is HSE06's energy and levels on r²SCAN+rVV10's orbitals, without self-consistency. r²SCAN+rVV10's adsorption energies of water, with no vibrations, against 10 heats measured on oxides' powders: 39% off on average (our mark is 25%), and 10 are too large in size; the changes between them are 59% off (mark 50%), and 26 of 33 go the right way. This missed our marks. r²SCAN+rVV10's adsorption energies of water and ammonia, with no vibrations, against 6 from thermal desorption off single faces of TiO2 and MgO: 24% off on average (our mark is 25%), and 5 are too large in size; the changes between them are 40% off (mark 50%), and 6 of 6 go the right way. This met our marks. r²SCAN+rVV10's surface energies with water, against 7 measured on powders: 62% off on average (our mark is 25%), and 0 are too large in size; the changes between them are 92% off (mark 50%), and 13 of 17 go the right way. This missed our marks. A search with twice the effort, from another seed, found a lower form, by over 0.02 J/m², in 3 of 34 films with an ending or moved ions that keep their phase. The largest gain was 0.09 J/m², or 8% of their mean surface energy. The records give the forms so found, but a film with no such start may have missed as much."], "members": [{"member": "HfO2", "r²SCAN+rVV10": -18.8, "r²SCAN": -38.6, "PBEsol": -55.0, "LDA": -109.4, "one-shot HSE06": -17.9}, {"member": "ZrO2", "r²SCAN+rVV10": -20.7, "r²SCAN": -38.8, "PBEsol": -52.7, "LDA": -105.7, "one-shot HSE06": -17.5}, {"member": "Hf0.5Zr0.5O2", "r²SCAN+rVV10": -19.9, "r²SCAN": -38.8, "PBEsol": -54.1, "LDA": -107.8, "one-shot HSE06": -18.0}], "agreement": {"margin": 3.0, "all methods": {"on_each_member's_sign": {"agree": 3, "disagree": 0}, "on_each_pair's_order": {"agree": 0, "disagree": 0, "too_close_to_tell": 3}}, "r²SCAN against r²SCAN+rVV10": {"on_each_member's_sign": {"agree": 3, "disagree": 0}, "on_each_pair's_order": {"agree": 0, "disagree": 0, "too_close_to_tell": 3}, "mean_difference": -18.9, "mean_absolute_difference_as_percent_of_the_mean_size": 95.6, "mean_absolute_difference_in_changes_between_members_as_percent_of_their_mean_size": null}, "PBEsol against r²SCAN+rVV10": {"on_each_member's_sign": {"agree": 3, "disagree": 0}, "on_each_pair's_order": {"agree": 0, "disagree": 0, "too_close_to_tell": 3}, "mean_difference": -34.1, "mean_absolute_difference_as_percent_of_the_mean_size": 172.4, "mean_absolute_difference_in_changes_between_members_as_percent_of_their_mean_size": null}, "LDA against r²SCAN+rVV10": {"on_each_member's_sign": {"agree": 3, "disagree": 0}, "on_each_pair's_order": {"agree": 0, "disagree": 0, "too_close_to_tell": 3}, "mean_difference": -87.8, "mean_absolute_difference_as_percent_of_the_mean_size": 443.6, "mean_absolute_difference_in_changes_between_members_as_percent_of_their_mean_size": null}, "one-shot HSE06 against r²SCAN+rVV10": {"on_each_member's_sign": {"agree": 3, "disagree": 0}, "on_each_pair's_order": {"agree": 0, "disagree": 0, "too_close_to_tell": 3}, "mean_difference": 2.0, "mean_absolute_difference_as_percent_of_the_mean_size": 10.1, "mean_absolute_difference_in_changes_between_members_as_percent_of_their_mean_size": null}}}, {"quantity": "the film's gap, in eV", "methods_and_checks": ["Single points, in VASP unless another code is named, on r²SCAN+rVV10 structures that the learned potential PET-MAD searched, at 0 K with static nuclei. One-shot HSE06 is HSE06's energy and levels on r²SCAN+rVV10's orbitals, without self-consistency. The crystals' ionisation energies in HSE06, one-shot or self-consistent, against 9 from photoemission on oxides and GaN: 7% off on average (our mark is 10%), and 3 are too large in size; the changes between them are 71% off (mark 50%), and 24 of 27 go the right way. This missed our marks. A search with twice the effort, from another seed, found a lower form, by over 0.02 J/m², in 3 of 34 films with an ending or moved ions that keep their phase. The largest gain was 0.09 J/m², or 8% of their mean surface energy. The records give the forms so found, but a film with no such start may have missed as much. With hydrogen on the faces, the levels depend on which of several nearly tied arrangements is lowest. In 33 of our first 94 watered films with several forms, those within 0.1 eV of each other differed by over 0.5 eV in the vacuum's step, and by up to 1.9 eV, or 30% of an ionisation energy. One-shot gaps are wider than self-consistent ones by 10% in TiO2, 32% in CeO2, and within 5% of them in our other compounds that had both."], "members": [{"member": "HfO2", "r²SCAN+rVV10": 4.66, "one-shot HSE06": 5.8}, {"member": "ZrO2", "r²SCAN+rVV10": 4.24, "one-shot HSE06": 5.41}, {"member": "Hf0.5Zr0.5O2", "r²SCAN+rVV10": 4.36, "one-shot HSE06": 5.54}], "agreement": {"margin": 0.05, "one-shot HSE06 against r²SCAN+rVV10": {"on_each_member's_sign": {"agree": 3, "disagree": 0}, "on_each_pair's_order": {"agree": 3, "disagree": 0}, "mean_difference": 1.16, "mean_absolute_difference_as_percent_of_the_mean_size": 26.3, "mean_absolute_difference_in_changes_between_members_as_percent_of_their_mean_size": 9.5}}}, {"quantity": "the crystal's ionisation energy through the film's faces, as their mean, in eV", "methods_and_checks": ["Single points, in VASP unless another code is named, on r²SCAN+rVV10 structures that the learned potential PET-MAD searched, at 0 K with static nuclei. One-shot HSE06 is HSE06's energy and levels on r²SCAN+rVV10's orbitals, without self-consistency. The crystals' ionisation energies in HSE06, one-shot or self-consistent, against 9 from photoemission on oxides and GaN: 7% off on average (our mark is 10%), and 3 are too large in size; the changes between them are 71% off (mark 50%), and 24 of 27 go the right way. This missed our marks. A search with twice the effort, from another seed, found a lower form, by over 0.02 J/m², in 3 of 34 films with an ending or moved ions that keep their phase. The largest gain was 0.09 J/m², or 8% of their mean surface energy. The records give the forms so found, but a film with no such start may have missed as much. With hydrogen on the faces, the levels depend on which of several nearly tied arrangements is lowest. In 33 of our first 94 watered films with several forms, those within 0.1 eV of each other differed by over 0.5 eV in the vacuum's step, and by up to 1.9 eV, or 30% of an ionisation energy. One-shot gaps are wider than self-consistent ones by 10% in TiO2, 32% in CeO2, and within 5% of them in our other compounds that had both."], "members": [{"member": "HfO2", "r²SCAN+rVV10": 6.08, "one-shot HSE06": 6.82}, {"member": "ZrO2", "r²SCAN+rVV10": 6.21, "one-shot HSE06": 6.94}, {"member": "Hf0.5Zr0.5O2", "r²SCAN+rVV10": 6.14, "one-shot HSE06": 6.87}], "agreement": {"margin": 0.05, "one-shot HSE06 against r²SCAN+rVV10": {"on_each_member's_sign": {"agree": 3, "disagree": 0}, "on_each_pair's_order": {"agree": 2, "disagree": 0, "too_close_to_tell": 1}, "mean_difference": 0.733, "mean_absolute_difference_as_percent_of_the_mean_size": 11.9, "mean_absolute_difference_in_changes_between_members_as_percent_of_their_mean_size": 7.7}}}, {"quantity": "the energy of the change from the bare film, against free H2O at 0 K, in eV for each (H2O taken up)", "methods_and_checks": ["Single points, in VASP unless another code is named, on r²SCAN+rVV10 structures that the learned potential PET-MAD searched, at 0 K with static nuclei. One-shot HSE06 is HSE06's energy and levels on r²SCAN+rVV10's orbitals, without self-consistency. r²SCAN+rVV10's adsorption energies of water, with no vibrations, against 10 heats measured on oxides' powders: 39% off on average (our mark is 25%), and 10 are too large in size; the changes between them are 59% off (mark 50%), and 26 of 33 go the right way. This missed our marks. r²SCAN+rVV10's adsorption energies of water and ammonia, with no vibrations, against 6 from thermal desorption off single faces of TiO2 and MgO: 24% off on average (our mark is 25%), and 5 are too large in size; the changes between them are 40% off (mark 50%), and 6 of 6 go the right way. This met our marks. r²SCAN+rVV10's surface energies with water, against 7 measured on powders: 62% off on average (our mark is 25%), and 0 are too large in size; the changes between them are 92% off (mark 50%), and 13 of 17 go the right way. This missed our marks. A search with twice the effort, from another seed, found a lower form, by over 0.02 J/m², in 3 of 34 films with an ending or moved ions that keep their phase. The largest gain was 0.09 J/m², or 8% of their mean surface energy. The records give the forms so found, but a film with no such start may have missed as much."], "members": [{"member": "HfO2", "r²SCAN+rVV10": -1.426, "r²SCAN": -1.273, "PBEsol": -1.251, "LDA": -1.63, "one-shot HSE06": -1.084}, {"member": "ZrO2", "r²SCAN+rVV10": -1.327, "r²SCAN": -1.182, "PBEsol": -1.175, "LDA": -1.547, "one-shot HSE06": -1.022}, {"member": "Hf0.5Zr0.5O2", "r²SCAN+rVV10": -1.373, "r²SCAN": -1.224, "PBEsol": -1.211, "LDA": -1.586, "one-shot HSE06": -1.05}], "agreement": {"margin": 0.03, "all methods": {"on_each_member's_sign": {"agree": 3, "disagree": 0}, "on_each_pair's_order": {"agree": 2, "disagree": 0, "too_close_to_tell": 1}}, "r²SCAN against r²SCAN+rVV10": {"on_each_member's_sign": {"agree": 3, "disagree": 0}, "on_each_pair's_order": {"agree": 3, "disagree": 0}, "mean_difference": 0.149, "mean_absolute_difference_as_percent_of_the_mean_size": 10.8, "mean_absolute_difference_in_changes_between_members_as_percent_of_their_mean_size": 8.1}, "PBEsol against r²SCAN+rVV10": {"on_each_member's_sign": {"agree": 3, "disagree": 0}, "on_each_pair's_order": {"agree": 3, "disagree": 0}, "mean_difference": 0.163, "mean_absolute_difference_as_percent_of_the_mean_size": 11.9, "mean_absolute_difference_in_changes_between_members_as_percent_of_their_mean_size": 23.2}, "LDA against r²SCAN+rVV10": {"on_each_member's_sign": {"agree": 3, "disagree": 0}, "on_each_pair's_order": {"agree": 3, "disagree": 0}, "mean_difference": -0.212, "mean_absolute_difference_as_percent_of_the_mean_size": 15.4, "mean_absolute_difference_in_changes_between_members_as_percent_of_their_mean_size": 16.2}, "one-shot HSE06 against r²SCAN+rVV10": {"on_each_member's_sign": {"agree": 3, "disagree": 0}, "on_each_pair's_order": {"agree": 2, "disagree": 0, "too_close_to_tell": 1}, "mean_difference": 0.323, "mean_absolute_difference_as_percent_of_the_mean_size": 23.5, "mean_absolute_difference_in_changes_between_members_as_percent_of_their_mean_size": 37.4}}}, {"quantity": "the mean surface stress, in N/m", "methods_and_checks": ["Single points, in VASP unless another code is named, on r²SCAN+rVV10 structures that the learned potential PET-MAD searched, at 0 K with static nuclei. One-shot HSE06 is HSE06's energy and levels on r²SCAN+rVV10's orbitals, without self-consistency. It hasn't been checked against measurements. A search with twice the effort, from another seed, found a lower form, by over 0.02 J/m², in 3 of 34 films with an ending or moved ions that keep their phase. The largest gain was 0.09 J/m², or 8% of their mean surface energy. The records give the forms so found, but a film with no such start may have missed as much."], "members": [{"member": "HfO2", "r²SCAN+rVV10": 1.15}, {"member": "ZrO2", "r²SCAN+rVV10": 1.12}, {"member": "Hf0.5Zr0.5O2", "r²SCAN+rVV10": 1.12}]}]}